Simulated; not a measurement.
{"material": "amorphous Si₅₉C₃₃H₈ at 2.323 g/cm³", "family": "covalent amorphous films", "design": {"base": "Si", "second": "C", "second_percent": 33, "third": "H", "third_percent": 8, "fourth": null, "fourth_percent": 0, "packing": 95}, "nominal_atomic_percent": {"C": 33.0, "H": 8.0, "Si": 59.0}, "method": "One cell of this glass, which learned potentials quenched from the melt and DFT then relaxed. One cell's values scatter about the glass's. Springs hindered gas molecules from forming while it was hot, and where there is Si they also hinder any O from bonding to C or H. The density is an input. So fast a quench leaves far more dangling bonds than a real film has, and the composition may really crystallise or unmix. VASP then calculated the cells in r²SCAN+rVV10 at one k-point, without spin. A cell counts as relaxed if no force is over 0.15 eV/Å. A learned potential proposes how the ions follow a strain or a field, and directions in which it slides are pinned. That can leave one cell's modulus a fifth too high. The moduli are Voigt's averages, an upper bound. Neighbours are counted within 0.4 Å of the sum of their covalent radii but not across four-membered rings, and their means are over the atoms other than hydrogen. The mean bond length averages each kind of bond's median, and leaves out bonds to hydrogen. The formation energy is from the elements' crystals and molecules, whose runs had their own cutoff and k-meshes, with no correction. The electrons' responses are plain r²SCAN's. The spectrum is of independent electrons on a finer mesh, with the empty bands raised by HSE06's shift. The index is at 633 nm, from ε∞ in a finite field, with that spectrum's dispersion. A defect's absorption can pull a cell's index below √ε∞.", "check_against_measurements": {"summary": "Against measurements on deposited films, at their measured densities, this method's mean error, and its root-mean-square error in a change, were: Young's modulus 15% high and 31% (9 cases, and 4 with no value); index 31% high and 76% (10 cases, and 7 with no value); dielectric constant κ 4% low and 23% (13 cases, and 1 with no value). Over amorphous materials of all sorts, they were 1% high and 2% for 50 bond lengths, and 1% high and 13% for 53 coordination numbers. The index did no better than predicting no change. No formation energy or thermal conductivity was compared.", "properties": {"Young's modulus": {"bar": "missed, with an error in a change of 31%, against a bar of 22% and 143% for predicting no change", "least_change_taken_as_resolved": "37%"}, "dielectric constant κ": {"bar": "missed, with an error in a change of 23%, against a bar of 15% and 40% for predicting no change", "least_change_taken_as_resolved": "27%"}, "mean bond length": {"bar": "missed, with an error in a change of 2.7% among films, against a bar of 2% and 22% for predicting no change", "least_change_taken_as_resolved": "4%"}, "mean coordination number": {"bar": "missed, with an error in a change of 13% (15% among films), against a bar of 10% and 69% for predicting no change", "least_change_taken_as_resolved": "17%"}}, "failed": {"refractive index": "an error in a change of 76%, against a bar of 3.5% and 18% for predicting no change"}}, "atoms_in_the_cell": {"C": 35, "H": 8, "Si": 62}, "density_g_per_cm3": 2.323, "youngs_modulus_gpa": 142.195, "mean_coordination": 3.814, "mean_bond_length_angstrom": 2.03, "formation_energy_ev_per_atom": 0.23, "pressure_gpa": -5.036, "bulk_modulus_gpa": 66.244, "shear_modulus_gpa": 62.244, "failures": [], "structure_from_the_learned_potential": {"cubic_cell_side_angstrom": 11.575, "positions_angstrom": {"C": [[8.906, 6.393, 0.23], [4.258, 6.14, 9.255], [5.878, 6.99, 11.514], [3.123, 4.96, 6.786], [1.451, 8.051, 3.14], [10.356, 6.787, 2.604], [3.428, 0.552, 2.364], [0.235, 7.577, 0.06], [6.492, 1.975, 1.943], [5.058, 4.766, 4.689], [6.698, 5.051, 2.049], [7.494, 0.339, 11.148], [1.255, 10.921, 3.95], [1.061, 1.939, 2.327], [4.185, 6.8, 2.556], [10.529, 6.123, 8.924], [1.254, 5.038, 2.962], [0.451, 4.665, 6.507], [7.28, 8.022, 2.598], [7.378, 5.458, 9.249], [10.339, 9.539, 1.742], [3.849, 2.927, 8.785], [6.942, 2.336, 8.775], [9.474, 1.02, 2.056], [5.438, 3.878, 11.133], [5.427, 1.713, 4.379], [2.516, 2.607, 11.393], [10.891, 2.838, 4.483], [11.459, 4.697, 0.125], [3.905, 3.56, 2.249], [9.762, 3.934, 2.099], [1.511, 4.259, 9.232], [8.375, 3.284, 11.464], [2.839, 5.569, 0.206], [2.409, 2.675, 4.677]], "H": [[1.933, 1.817, 10.891], [6.094, 11.383, 6.241], [3.076, 8.633, 8.434], [4.742, 1.231, 10.763], [3.392, 9.211, 4.635], [1.354, 8.886, 5.809], [8.045, 1.126, 6.63], [3.769, 0.359, 6.104]], "Si": [[1.978, 3.509, 6.314], [5.147, 0.942, 6.051], [11.177, 1.283, 1.226], [6.808, 8.409, 8.665], [4.176, 3.199, 4.073], [10.262, 3.256, 0.339], [1.902, 9.292, 4.491], [1.629, 4.277, 11.072], [9.478, 2.494, 3.262], [7.178, 10.195, 0.071], [7.113, 10.028, 2.431], [5.628, 3.593, 1.423], [8.829, 5.827, 7.999], [7.134, 7.254, 4.367], [2.949, 8.212, 2.001], [2.775, 2.165, 1.562], [3.486, 7.869, 9.645], [7.079, 2.458, 3.722], [1.982, 2.514, 8.433], [4.634, 5.605, 10.985], [5.987, 6.794, 1.768], [10.665, 2.246, 8.075], [1.168, 6.524, 4.164], [10.655, 6.195, 10.925], [5.495, 8.687, 10.641], [3.032, 5.231, 2.038], [8.436, 4.268, 6.303], [10.944, 1.54, 5.821], [0.041, 10.586, 0.632], [4.193, 2.587, 10.536], [4.983, 4.756, 6.535], [2.137, 7.333, 11.522], [11.156, 5.167, 1.996], [9.411, 10.824, 2.793], [7.113, 3.7, 10.112], [7.934, 1.592, 0.809], [10.056, 9.402, 6.714], [5.329, 2.611, 7.707], [11.475, 7.742, 8.204], [11.513, 4.561, 8.308], [8.803, 9.051, 10.254], [7.363, 0.615, 9.427], [0.952, 3.27, 3.587], [4.791, 6.59, 4.32], [5.892, 6.172, 8.238], [10.954, 10.956, 4.774], [7.525, 6.762, 10.605], [10.42, 6.57, 4.469], [10.534, 4.431, 5.395], [2.05, 0.988, 3.711], [2.25, 10.592, 2.077], [8.997, 7.66, 1.697], [1.661, 6.126, 6.421], [11.28, 8.944, 10.428], [3.184, 4.73, 8.598], [8.353, 2.306, 7.493], [8.266, 10.228, 8.266], [5.356, 0.614, 2.783], [8.853, 7.518, 6.014], [8.342, 4.739, 1.161], [6.835, 4.841, 3.99], [11.507, 8.11, 1.984]]}}, "structure_relaxed_by_dft": {"cubic_cell_side_angstrom": 11.575, "positions_angstrom": {"C": [[8.909, 6.373, 0.234], [4.221, 6.117, 9.251], [5.871, 6.998, 11.493], [3.103, 4.951, 6.796], [1.448, 8.071, 3.165], [10.356, 6.805, 2.603], [3.446, 0.544, 2.37], [0.245, 7.591, 0.056], [6.509, 1.974, 1.945], [5.062, 4.779, 4.694], [6.685, 5.059, 2.031], [7.588, 0.331, 11.141], [1.236, 10.93, 3.959], [1.082, 1.946, 2.338], [4.2, 6.823, 2.555], [10.535, 6.11, 8.94], [1.272, 5.059, 2.973], [0.438, 4.674, 6.5], [7.295, 8.017, 2.596], [7.358, 5.475, 9.248], [10.354, 9.562, 1.703], [3.849, 2.916, 8.784], [6.943, 2.341, 8.767], [9.504, 1.037, 2.044], [5.443, 3.865, 11.127], [5.448, 1.712, 4.381], [2.536, 2.598, 11.413], [10.91, 2.862, 4.467], [11.48, 4.702, 0.152], [3.922, 3.569, 2.252], [9.771, 3.947, 2.099], [1.484, 4.204, 9.24], [8.39, 3.297, 11.461], [2.845, 5.562, 0.203], [2.421, 2.674, 4.687]], "H": [[1.947, 1.799, 10.924], [6.048, 11.339, 6.26], [3.013, 8.614, 8.453], [4.756, 1.205, 10.764], [3.423, 9.312, 4.604], [1.408, 8.92, 5.848], [7.971, 1.125, 6.603], [3.753, 0.392, 6.109]], "Si": [[1.967, 3.463, 6.353], [5.148, 0.937, 6.051], [11.215, 1.304, 1.213], [6.744, 8.435, 8.626], [4.181, 3.213, 4.076], [10.272, 3.267, 0.346], [1.926, 9.318, 4.511], [1.64, 4.258, 11.082], [9.492, 2.496, 3.262], [7.212, 10.188, 0.063], [7.124, 10.023, 2.441], [5.635, 3.592, 1.414], [8.825, 5.824, 8.03], [7.128, 7.222, 4.368], [2.952, 8.22, 2.016], [2.796, 2.168, 1.578], [3.474, 7.844, 9.639], [7.109, 2.475, 3.734], [1.965, 2.419, 8.451], [4.631, 5.59, 10.979], [5.974, 6.802, 1.753], [10.639, 2.213, 8.067], [1.166, 6.539, 4.184], [10.672, 6.19, 10.944], [5.471, 8.708, 10.652], [3.043, 5.244, 2.042], [8.442, 4.267, 6.346], [10.795, 1.534, 5.786], [0.044, 10.6, 0.6], [4.199, 2.572, 10.532], [4.971, 4.763, 6.531], [2.138, 7.326, 11.533], [11.166, 5.185, 2.014], [9.425, 10.836, 2.767], [7.111, 3.71, 10.108], [7.962, 1.603, 0.822], [10.076, 9.361, 6.7], [5.331, 2.625, 7.702], [11.517, 7.701, 8.184], [11.504, 4.537, 8.306], [8.766, 9.006, 10.206], [7.487, 0.655, 9.425], [0.979, 3.284, 3.594], [4.701, 6.65, 4.391], [5.855, 6.177, 8.238], [10.917, 10.968, 4.744], [7.529, 6.757, 10.616], [10.42, 6.571, 4.472], [10.519, 4.439, 5.393], [2.054, 0.992, 3.718], [2.263, 10.596, 2.042], [8.99, 7.642, 1.682], [1.648, 6.123, 6.431], [11.281, 8.943, 10.392], [3.154, 4.693, 8.602], [8.341, 2.288, 7.469], [8.24, 10.212, 8.221], [5.362, 0.633, 2.783], [8.834, 7.497, 6.036], [8.34, 4.743, 1.166], [6.806, 4.822, 3.952], [11.505, 8.132, 1.983]]}}, "run_times": ["melt and quenches on learned NEPs in LAMMPS, and an anneal on PET-MAD-S 1.6, 6 runs (103 to 108 atoms): 4,305 to 4,948 s each on 4 vCPUs (AMD EPYC).", "r²SCAN+rVV10 relaxation in VASP, 6 runs (103 to 108 atoms): 347 to 825 s each on 16 vCPUs (AMD EPYC, Intel Xeon).", "r²SCAN response to a field in VASP, 3 runs (103 to 105 atoms): 1,563 to 2,139 s each on 16 vCPUs (AMD EPYC).", "r²SCAN+rVV10 force constants in VASP, 3 runs (103 to 105 atoms): 415 to 915 s each on 16 vCPUs (AMD EPYC, Intel Xeon).", "r²SCAN+rVV10 elastic constants in VASP, 6 runs (103 to 108 atoms): 831 to 1,764 s each on 16 vCPUs (AMD EPYC, Intel Xeon).", "HSE06 levels in VASP, 4 runs (103 to 108 atoms): 100 to 107 s each on 16 vCPUs (AMD EPYC).", "r²SCAN optical spectrum in VASP, 4 runs (103 to 108 atoms): 448 to 660 s each on 16 vCPUs (AMD EPYC).", "r²SCAN response to a field in VASP, with no result: 8,386 s on 16 vCPUs (AMD EPYC)."]}